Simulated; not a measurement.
{"formula": "Sr3CaMn2O8", "space_group": "P4mm", "property": "surface energy and band edges", "of": {"face": "(0 0 1)", "terminations": ["O, with Sr at 0.13 Å, MnO2 at 1.97 Å and Ca at 3.66 Å beneath it as cut", "O, with Sr at 0.14 Å, MnO2 at 1.94 Å and Sr at 3.74 Å beneath it as cut"]}, "method": {"name": "r²SCAN+U (U = 1.7 eV on Mn) on a slab, with HSE06 for the band edges that are marked so", "program": "dft", "known_error": "Magnets with a gap are untested, and on ten faces of other crystals ionisation energies were on average 0.8 eV too low in r²SCAN and 0.4 eV off in HSE06, and up to 1.7 and 1.1 too low. No slab in those tests had a U."}, "notes": ["The slab was started in the crystal's magnetic order, and no other was tried at the face.", "The moments are sizes, for each element's outermost atoms, however deep those lie. Each is within a sphere whose radius is about 0.4 of its atom's shortest bond, so a change in that bond at the face changes the value by that alone.", "The cut breaks 14.1 Sr–O (2.51 Å) bonds per nm², for the two new faces together.", "The slab's two sides differ, so its energy and stress are their means, and any pair of numbers is in the order of the terminations.", "With a U, the d or f electrons at a face may have several states, and no other was sought.", "The slab is bare and stoichiometric. A learned potential (PET-OMat) chose its cut and starting positions, from which r²SCAN+U relaxed it, with its middle held. A reconstruction may have been missed.", "The remaining notes are on the crystal's structure and ground state.", "In our tests on oxides, the gap in r²SCAN with a U missed measured ones by 0.5 eV on average, and was about as often too wide as too narrow.", "r²SCAN+U can choose the wrong magnetic order, or give one to a crystal that really has none."], "values": {"mean_surface_energy_J_per_m2": 0.66, "ionisation_energy_eV": [3.89, 3.83], "electron_affinity_eV": [2.64, 2.57], "ionisation_energy_hse06_eV": [4.62, 4.53], "electron_affinity_hse06_eV": [2.23, 2.14], "mean_tensile_surface_stress_averaged_over_directions_N_per_m": 1.5, "outer_atoms_move_out_from_slab_middle_A": [{"O": -0.01}, {"O": -0.01}], "moment_within_spheres_of_topmost_atoms_μB": [{"Mn": 2.53}, {"Mn": 2.54}], "their_moment_within_spheres_in_the_crystal_μB": [{"Mn": 2.53}, {"Mn": 2.53}]}, "structure": {"cell": {"a": 3.765, "c": 12.336}, "sites": [["Sr", "1a", 0, 0, 0], ["Sr", "1a", 0, 0, 0.292], ["Sr", "1b", 0.5, 0.5, 0.5061], ["Ca", "1b", 0.5, 0.5, 0.7916], ["Mn", "1a", 0, 0, 0.6535], ["Mn", "1b", 0.5, 0.5, 0.1448], ["O", "1a", 0, 0, 0.4952], ["O", "1a", 0, 0, 0.8066], ["O", "1b", 0.5, 0.5, 0.3029], ["O", "1b", 0.5, 0.5, 0.9855], ["O", "2c", 0.5, 0, 0.1457], ["O", "2c", 0.5, 0, 0.6557]], "relaxed_in": "r²SCAN+U (U = 1.7 eV on Mn)", "starting_structure": "a calculated one from the Materials Project", "slab": {"atoms": 56, "thickness_A": 24.7, "surface_cell": {"a": 5.33, "b": 5.33, "gamma": 90.0}}}, "ground_state": {"method": "r²SCAN+U", "program": "dft", "energy_above_hull_meV_per_atom": 14, "magnetic_order": "antiferromagnetic"}, "run_times": {"this_property": ["The learned potential PET-OMat, first guess at the structure, which DFT may not use (28 atoms): 15 s on 4 vCPUs (Intel Xeon).", "The learned potential PET-OMat, screening and relaxations of candidate slabs, 3 runs: from 58 s (at most 96 atoms, 1 face) to 3.8 min (at most 200 atoms, 7 faces) on 16 vCPUs, summing to 7.4 min.", "r²SCAN+U single point, 5 runs (spin-polarised, cell with vacuum): from 25 s (56 atoms, 16 k-points) to 2.1 min (84 atoms, 8 k-points) on 16 vCPUs (AMD EPYC), summing to 4.4 min.", "r²SCAN+U single point, 4 runs (28 atoms, spin-polarised): from 28 s (40 k-points) to 57 s (16 k-points, cell with vacuum) on 4 vCPUs, summing to 2.5 min.", "r²SCAN+U relaxation in a fixed cell, 4 runs (spin-polarised, cell with vacuum): from 24 s (28 atoms, 16 k-points, 4 steps) to 3.0 min (84 atoms, 8 k-points, 6 steps) on 16 vCPUs (AMD EPYC), summing to 5.7 min.", "r²SCAN+U single point with band energies, 2 runs (spin-polarised, cell with vacuum): 58 s (56 atoms, 16 k-points, bands at 28 k-points) and 4.3 min (84 atoms, 8 k-points, bands at 22 k-points) on 16 vCPUs (AMD EPYC).", "r²SCAN+U single point with band energies (28 atoms, 18 k-points, bands at 1 k-point, spin-polarised): 22 s on 4 vCPUs (AMD EPYC).", "HSE06 single point with band energies (28 atoms, 18 k-points, bands at 2 k-points, spin-polarised): 50 s on 16 vCPUs (AMD EPYC).", "HSE06 single point, 2 runs (spin-polarised, cell with vacuum): 74 s (28 atoms, 9 k-points) and 2.4 min (56 atoms, 3 k-points) on 16 vCPUs (AMD EPYC).", "Together these used 7.4 vCPU-hours.", "These runs were for 2 cuts of its faces together."]}}